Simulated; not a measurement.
{"material": "amorphous Ga₂₆Sb₂₀Te₅₄", "family": "selector and phase-change alloys", "design": {"base": "Te", "second": "Sb", "second_percent": 20, "third": "Ga", "third_percent": 26, "fourth": null, "fourth_percent": 0}, "nominal_atomic_percent": {"Ga": 26.0, "Sb": 20.0, "Te": 54.0}, "method": "One cell of this glass, which learned potentials quenched from the melt and DFT then relaxed. One cell's values scatter about the glass's. The melts were cooled under a load, which was chosen to bring six trial glasses near their measured densities. So fast a quench leaves more disorder than a real glass has, and the composition may really crystallise or unmix. VASP then calculated the cells in r²SCAN+rVV10 at one k-point, without spin. A cell counts as relaxed if no force is over 0.15 eV/Å. A learned potential proposes how the ions follow a strain or a field, and directions in which it slides are pinned. That can leave one cell's modulus a fifth too high. The moduli are Voigt's averages, an upper bound. Neighbours are counted within 0.4 Å of the sum of their covalent radii but not across four-membered rings, and their means are over the atoms. The mean bond length averages each kind of bond's median. The formation energy is from the elements' crystals and molecules, whose runs had their own cutoff and k-meshes, with no correction. The electrons' responses are plain r²SCAN's. The spectrum is of independent electrons on a finer mesh, with the empty bands raised by HSE06's shift. Tauc's line is fitted where α is 100,000 to 400,000 per cm. The index is at 1550 nm, from that spectrum alone. The index leaves out the defects' absorption, below the Tauc gap or under 0.25 eV in r²SCAN. A nearly gapless cell's index can be a fifth from the others'.", "check_against_measurements": {"summary": "Against measurements on chalcogenide films and glasses, this method's mean error, and its root-mean-square error in a change, were: density 3% low and 4% (32 cases, and 1 with no value); Young's modulus 14% low and 20% (32 cases); index 7% high and 11% (18 cases); dielectric constant κ 4% high and 24% (8 cases, and 2 with no value); Tauc gap 22% low and 29% (27 cases). Over amorphous materials of all sorts, they were 1% high and 2% for 50 bond lengths, and 1% high and 13% for 53 coordination numbers. Between like materials the Tauc gap did no better than predicting no change. There were too few cases to judge dielectric constant κ. No formation energy or thermal conductivity was compared.", "properties": {"density": {"bar": "met", "least_change_taken_as_resolved": "10%"}, "Young's modulus": {"bar": "missed, with an error in a change of 20%, against a bar of 13% and 44% for predicting no change", "least_change_taken_as_resolved": "22%"}, "refractive index": {"bar": "missed, with an error in a change of 11%, against a bar of 3.5% and 22% for predicting no change", "least_change_taken_as_resolved": "13%"}, "mean bond length": {"bar": "missed, with an error in a change of 2.7% among films, against a bar of 2% and 22% for predicting no change", "least_change_taken_as_resolved": "4%"}, "mean coordination number": {"bar": "missed, with an error in a change of 13% (15% among films), against a bar of 10% and 69% for predicting no change", "least_change_taken_as_resolved": "17%"}}, "failed": {"Tauc gap, between like materials": "an error in a change of 29%, against a bar of 9% and 24% for predicting no change"}}, "atoms_in_the_cell": {"Ga": 26, "Sb": 20, "Te": 54}, "density_g_per_cm3": 5.589, "youngs_modulus_gpa": 26.833, "mean_coordination": 3.08, "mean_bond_length_angstrom": 2.741, "formation_energy_ev_per_atom": -0.192, "bulk_modulus_gpa": 19.431, "shear_modulus_gpa": 10.566, "failures": [], "structure_from_the_learned_potential": {"cubic_cell_side_angstrom": 14.834, "positions_angstrom": {"Ga": [[13.636, 7.316, 0.997], [14.172, 1.792, 3.358], [2.495, 12.811, 9.27], [2.016, 3.086, 8.212], [14.091, 3.204, 14.794], [7.342, 10.376, 11.634], [14.095, 13.104, 3.257], [7.636, 3.68, 12.067], [12.906, 9.182, 4.295], [6.804, 1.661, 3.639], [11.151, 11.179, 1.69], [2.746, 3.524, 11.532], [7.665, 7.482, 12.892], [10.988, 4.119, 9.896], [12.281, 7.034, 7.502], [0.593, 14.722, 11.94], [9.277, 12.837, 13.427], [6.622, 12.669, 5.128], [4.982, 13.935, 2.501], [12.969, 13.671, 14.132], [8.161, 10.88, 7.752], [4.05, 5.791, 8.573], [4.311, 0.241, 6.676], [2.242, 9.593, 9.622], [4.95, 9.143, 6.53], [10.166, 9.042, 14.199]], "Sb": [[9.995, 0.761, 7.939], [2.982, 5.171, 13.555], [5.322, 7.591, 1.198], [10.563, 13.124, 6.482], [4.622, 5.834, 3.459], [0.835, 10.329, 12.695], [0.278, 6.481, 10.009], [1.891, 2.864, 0.16], [7.519, 5.484, 4.078], [4.399, 10.099, 2.509], [1.867, 10.051, 1.198], [3.389, 3.247, 4.681], [0.739, 6.846, 12.823], [14.759, 6.244, 4.718], [6.494, 0.611, 13.311], [10.13, 4.737, 5.729], [10.47, 1.014, 11.861], [7.944, 7.874, 2.399], [8.205, 7.08, 8.902], [13.369, 1.303, 5.859]], "Te": [[1.361, 7.293, 1.558], [4.546, 14.341, 9.162], [13.145, 4.669, 6.539], [4.034, 13.083, 4.881], [8.418, 3.365, 2.504], [9.105, 0.422, 14.544], [9.993, 7.572, 6.361], [2.775, 10.712, 7.362], [6.436, 9.632, 9.276], [8.873, 4.16, 8.253], [13.221, 5.606, 13.833], [10.675, 10.896, 8.275], [6.132, 2.118, 6.147], [8.782, 11.024, 0.504], [4.533, 1.702, 2.271], [7.546, 1.436, 10.721], [10.243, 3.851, 12.476], [3.322, 8.032, 4.715], [9.61, 8.939, 11.639], [0.235, 10.647, 3.5], [12.214, 1.85, 9.334], [7.663, 13.998, 3.108], [0.994, 14.815, 2.436], [12.685, 9.634, 0.003], [10.57, 1.501, 5.262], [4.41, 3.314, 9.422], [12.314, 6.776, 3.187], [1.834, 1.224, 6.41], [6.106, 3.323, 14.097], [12.315, 2.8, 1.816], [7.563, 12.885, 11.482], [2.806, 1.141, 12.693], [12.097, 6.507, 10.078], [3.215, 11.326, 11.444], [4.609, 12.368, 0.517], [3.314, 7.382, 10.51], [0.138, 13.903, 9.543], [14.057, 8.736, 6.646], [5.815, 9.222, 13.381], [7.598, 13.419, 7.41], [2.173, 5.286, 6.778], [11.583, 12.559, 12.249], [0.979, 3.916, 3.15], [13.603, 13.299, 5.855], [9.205, 6.649, 0.118], [13.3, 1.264, 13.023], [14.488, 9.715, 10.139], [11.943, 13.662, 1.731], [0.646, 12.957, 13.975], [6.605, 5.867, 11.132], [7.153, 10.064, 5.294], [0.405, 3.51, 10.244], [10.722, 10.513, 4.118], [6.066, 6.611, 7.085]]}}, "structure_relaxed_by_dft": {"cubic_cell_side_angstrom": 14.902, "positions_angstrom": {"Ga": [[13.751, 7.385, 0.973], [14.314, 1.822, 3.402], [2.407, 13.026, 9.287], [2.073, 3.073, 8.133], [14.187, 3.258, 14.832], [7.327, 10.358, 11.73], [14.165, 13.179, 3.318], [7.701, 3.769, 12.158], [13.051, 9.245, 4.3], [6.926, 1.481, 3.544], [11.256, 11.225, 1.749], [2.783, 3.608, 11.471], [7.785, 7.505, 12.968], [10.978, 4.108, 9.826], [12.269, 6.912, 7.381], [0.526, 14.886, 12.076], [9.276, 12.836, 13.591], [6.672, 12.613, 5.167], [5.015, 13.925, 2.501], [12.983, 13.752, 14.266], [8.086, 10.793, 7.793], [4.225, 5.865, 8.4], [4.319, 0.288, 6.599], [2.136, 9.835, 9.579], [4.847, 9.314, 6.812], [10.254, 9.063, 14.296]], "Sb": [[9.982, 0.718, 8.008], [3.004, 5.261, 13.515], [5.356, 7.506, 1.481], [10.564, 13.069, 6.603], [4.677, 6.276, 4.046], [0.924, 10.518, 12.809], [0.281, 6.554, 9.963], [1.959, 2.983, 0.094], [7.575, 5.001, 3.906], [4.42, 10.078, 2.673], [1.941, 10.122, 1.209], [3.47, 3.531, 4.53], [0.741, 6.933, 12.809], [14.879, 6.318, 4.76], [6.476, 0.753, 13.601], [9.94, 4.748, 5.613], [10.408, 0.99, 11.883], [8.085, 7.575, 2.546], [8.248, 7.072, 8.895], [13.376, 1.302, 5.892]], "Te": [[1.413, 7.349, 1.449], [4.53, 14.474, 9.109], [13.333, 4.637, 6.472], [4.09, 13.119, 4.889], [8.758, 2.98, 2.389], [9.168, 0.396, 14.646], [9.997, 7.519, 6.208], [2.363, 11.158, 7.411], [6.339, 9.597, 9.398], [8.809, 4.155, 8.289], [13.328, 5.674, 13.838], [10.604, 10.86, 8.462], [6.291, 1.995, 6.058], [8.868, 10.987, 0.612], [4.659, 1.624, 2.169], [7.482, 1.472, 10.918], [10.326, 3.837, 12.466], [2.985, 8.393, 4.865], [9.706, 9.004, 11.746], [0.313, 10.75, 3.534], [12.228, 1.818, 9.354], [7.712, 13.853, 3.088], [1.037, 14.863, 2.501], [12.788, 9.703, 0.008], [10.554, 1.359, 5.285], [4.456, 3.401, 9.374], [12.433, 6.858, 3.158], [1.824, 1.214, 6.367], [6.217, 3.485, 14.253], [12.491, 2.879, 1.842], [7.528, 12.912, 11.683], [2.786, 1.236, 12.724], [12.066, 6.509, 9.978], [3.246, 11.469, 11.448], [4.599, 12.329, 0.543], [3.234, 7.484, 10.244], [0.067, 14.078, 9.704], [14.096, 8.673, 6.674], [5.963, 9.192, 13.661], [7.603, 13.386, 7.474], [2.252, 5.305, 6.73], [11.596, 12.615, 12.395], [1.01, 3.982, 3.103], [13.68, 13.35, 5.916], [9.337, 6.63, 0.149], [13.301, 1.298, 13.128], [14.487, 9.879, 10.355], [11.995, 13.743, 1.815], [0.633, 13.103, 14.124], [6.679, 5.933, 11.136], [7.204, 10.055, 5.302], [0.447, 3.599, 10.175], [10.865, 10.564, 4.197], [6.233, 6.548, 6.903]]}}, "run_times": ["melt and quench on a learned NEP in LAMMPS, and an anneal on PET-MAD-S 1.6, 6 runs (100 atoms): 860 to 1,133 s each on 4 vCPUs (AMD EPYC).", "r²SCAN+rVV10 relaxation in VASP, 6 runs (100 atoms): 649 to 1,509 s each on 16 vCPUs (AMD EPYC).", "r²SCAN response to a field in VASP, 4 runs (100 atoms): 1,220 to 4,271 s each on 16 vCPUs (Intel Xeon).", "r²SCAN+rVV10 elastic constants in VASP, 6 runs (100 atoms): 759 to 1,024 s each on 16 vCPUs (AMD EPYC, Intel Xeon).", "HSE06 levels in VASP, 4 runs (100 atoms): 206 to 268 s each on 16 vCPUs (AMD EPYC, Intel Xeon).", "r²SCAN optical spectrum in VASP, 4 runs (100 atoms): 413 to 1,109 s each on 16 vCPUs (AMD EPYC, Intel Xeon).", "r²SCAN+rVV10 force constants in VASP, 3 runs (100 atoms): 617 to 746 s each on 16 vCPUs (AMD EPYC, Intel Xeon)."]}